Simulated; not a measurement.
{"formula": "Cs2Pm2HfTe6", "space_group": "C2/m", "property": "band gap", "method": {"name": "HSE06, without phonons or spin–orbit coupling, but for the values that name the coupling", "program": "our DFT code", "known_error": "In our tests on six semiconductors with 4f electrons in the core, HSE06's gap was narrower than the measured one, mostly an edge of absorption, by 0.35 eV on average and by up to 0.6."}, "notes": ["Real 4f levels can lie within the gap, and absorb light below it.", "Coordinates of k are in the reciprocal axes of the conventional cell.", "The remaining notes are on the crystal's structure and ground state.", "Pm is calculated as trivalent, with its 4f electrons held in the core, so their moment and levels are left out. Its PAW file is pslibrary's, regenerated with an added f projector that was set by agreement with VASP.", "The ground state's values with spin–orbit coupling are our DFT code's without it, plus the changes that VASP finds in r²SCAN, since our DFT code can't add it with our PAW files that hold 4f electrons in the core."], "caution": "The crystal's structure or ground state is in some doubt; see the notes after the results.", "values": {"band_gap_eV": 1.51, "gap_type": "indirect", "valence_top_at": "Γ", "conduction_bottom_at": "zone-boundary point k = (0, 1, 0)", "least_direct_gap_eV": 2.14, "least_direct_gap_at": "zone-boundary point k = (0, 1, 0)", "band_gap_with_spin_orbit_eV": 1.21, "least_direct_gap_with_spin_orbit_eV": 1.79}, "structure": {"cell": {"a": 7.629, "b": 13.157, "c": 9.423, "beta": 106.76}, "sites": [["Cs", "4g", 0, 0.1743, 0], ["Pm", "4h", 0, 0.3322, 0.5], ["Hf", "2c", 0, 0, 0.5], ["Te", "4i", 0.2444, 0, 0.3108], ["Te", "8j", 0.2252, 0.1538, 0.6914]], "relaxed_in": "r²SCAN+rVV10", "starting_structure": "a calculated one from the Alexandria database"}, "ground_state": {"method": "r²SCAN+rVV10", "program": "our DFT code", "energy_above_hull_meV_per_atom": 28, "band_gap_eV": 1.15, "band_gap_with_spin_orbit_eV": 0.85, "magnetic_order_without_4f_moments": "none"}, "notes_on_the_results": {"notes": ["The gap with spin–orbit coupling is HSE06's, less the 0.30 eV that the coupling takes from the gap in VASP's r²SCAN on this structure. That is only an estimate, and may be too wide, since VASP's band edges weren't searched for. The least direct gap with it is estimated in the same way. The coupling can't be added in our DFT code, since our PAW files with 4f electrons in the core are only scalar-relativistic.", "The remaining notes are on the crystal's structure and ground state.", "The ground state's band edges weren't searched for again with spin–orbit coupling, so its gap with that may be too wide."]}, "run_times": {"this_property": ["Our DFT code, HSE06 single point with band energies (11 atoms, 36 k-points, bands at 3 k-points): 2.3 min on 32 vCPUs (Intel Xeon)."]}}